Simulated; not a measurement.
{"formula": "Cr2(PO4)I", "space_group": "P2_1/c", "property": "Bader charges", "method": {"name": "r²SCAN+U (U = 1 eV on Cr), with Bader's analysis of the density", "program": "our DFT code", "known_error": "In our tests on over 100 crystals, our DFT code's and VASP's mean charges of an element differed by 0.01 e in the median, and by about 0.3 e at most, in perchlorates, where our DFT code's match a calculation with all the electrons."}, "notes": ["Sites are numbered by element in the order of the structure's list, and are given only where an element's atoms differ by 0.05 e or more.", "A Bader charge is not an oxidation state: in a salt it's usually smaller, and in an alloy it also counts how the atoms share the space.", "Our own script averages the atoms' charges, and gives any maximum of the density on a bond between two like atoms of a non-metal or metalloid to those atoms.", "The values leave out spin–orbit coupling.", "The remaining notes are on the crystal's structure and ground state.", "In our tests on oxides, the gap in r²SCAN with a U missed measured ones by 0.5 eV on average, and was about as often too wide as too narrow.", "r²SCAN+U can choose the wrong magnetic order, or give one to a crystal that really has none."], "structure": {"cell": {"a": 6.418, "b": 6.333, "c": 12.581, "beta": 104.83}, "sites": [["Cr", "4e", 0.0399, 0.1494, 0.1014], ["Cr", "4e", 0.4094, 0.5088, 0.1063], ["P", "4e", 0.0737, 0.1306, 0.3771], ["O", "4e", 0.0347, 0.1647, 0.9375], ["O", "4e", 0.055, 0.1713, 0.2587], ["O", "4e", 0.0977, 0.0332, 0.6077], ["O", "4e", 0.3001, 0.0376, 0.4362], ["I", "4e", 0.5026, 0.0289, 0.1599]], "relaxed_in": "r²SCAN+U (U = 1 eV on Cr)", "starting_structure": "a calculated one from the Materials Project"}, "values": {"mean_charges_e": {"Cr": 1.45, "P": 3.89, "O": -1.54, "I": -0.63}, "charges_of_unlike_sites_e": {"Cr1": 1.5, "Cr2": 1.4}, "mean_basin_volumes_Å3": {"Cr": 12.5, "P": 2.7, "O": 13.9, "I": 40.2}}, "ground_state": {"method": "r²SCAN+U", "program": "our DFT code", "energy_above_hull_meV_per_atom": 24, "magnetic_order": "antiferromagnetic"}, "run_times": {"this_property": ["Our DFT code, r²SCAN+U single point with Bader charges (64 atoms, 48 k-points, spin-polarised): 9.4 min on 16 vCPUs (AMD EPYC)."]}}